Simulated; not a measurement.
{"formula": "Cu2MgO4", "space_group": "Cmcm", "property": "band gap and magnetic moments under pressure", "method": {"name": "r²SCAN, from cells of slightly less and more volume with the shape and atoms relaxed, at 0 K", "program": "dft", "known_error": "In our tests of r²SCAN on nine mostly stiff crystals without moments, the gap's dE/d ln V was on average 1.0 eV from the measured one and its dE/dP 7 meV per GPa, though a soft crystal's error per GPa can be many times that, and those tests say nothing of a magnet's slopes."}, "notes": ["The remaining notes are on the crystal's structure and ground state.", "r²SCAN can choose the wrong magnetic order, or give one to a crystal that really has none."], "caution": "Some of these results are doubtful; see the notes after them.", "values": {"gap_slope_with_pressure_meV_per_GPa": -3.1, "gap_slope_with_log_volume_eV": 0.59, "least_direct_gap_slope_with_log_volume_eV": -0.12, "log_moment_slope_with_log_volume": 0.41, "hydrostatic_bulk_modulus_GPa": 186}, "structure": {"cell": {"a": 2.868, "b": 9.418, "c": 9.474}, "sites": [["Cu", "8f", 0, 0.3665, 0.0708], ["Mg", "4c", 0, 0.1084, 0.25], ["O", "4a", 0, 0, 0], ["O", "4c", 0, 0.46, 0.25], ["O", "8f", 0, 0.2742, 0.6141]], "relaxed_in": "r²SCAN", "starting_structure": "a calculated one from the Materials Project"}, "ground_state": {"method": "r²SCAN", "program": "dft", "energy_above_hull_meV_per_atom": 74, "band_gap_eV": 0.22, "magnetic_order": "antiferromagnetic"}, "notes_on_the_results": {"notes": ["With 1% less and more volume (steps of 0.01 in ln V), and the shape and atoms relaxed, in the same magnetic order, the pressure changes by +1.90 and −1.82 GPa, which is a bulk modulus of 186 GPa. Each 1% of volume changes a by 0.35%, b by 0.30% and c by 0.35%.", "The r²SCAN gap changes by −6 meV when squeezed and by +6 meV when stretched, so dE/d ln V is 0.59 eV and dE/dP is −3.1 meV per GPa.", "The least direct gap changes by +1 meV when squeezed and by −1 meV when stretched, so its dE/d ln V is −0.12 eV and its dE/dP is 0.6 meV per GPa.", "The integral of the spin density's size, which is 0.43 μB per atom, changes by −0.42% when squeezed and by +0.41% when stretched, so d ln m/d ln V is 0.41.", "A slope of under 1 eV in the volume is within the method's error, so even its sign is unsure.", "The remaining notes are on the crystal's structure and ground state.", "Another structure of this formula, one from the Materials Project in space group I4_1/a, lies 63 meV per atom below the crystal.", "Without a U, the gap in r²SCAN of a compound with moments on an open d shell can be several times too narrow."]}, "run_times": {"this_property": ["r²SCAN relaxation in a fixed cell, 6 runs (28 atoms, 144 k-points, spin-polarised): from 26 s (1 step) to 53 s (2 steps) on 16 vCPUs (Intel Xeon), summing to 3.7 min.", "r²SCAN single point with band energies, 3 runs (28 atoms, 144 k-points, bands at 110 k-points, spin-polarised): 42 to 58 s each on 16 vCPUs (Intel Xeon), summing to 2.4 min.", "Together these used 98 vCPU-minutes."]}}